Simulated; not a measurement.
{"property": "charge levels of a point defect", "host": "θ-Al₂O₃", "formula": "Al2O3", "space_group": "C2/m", "defect": "Hf on a site of Al", "symbol": "Hf_Al", "method": "The defects' values and the gaps are calculated by DFT, and not measured. The main ones are the hybrid HSE06's, with PBE0's and r²SCAN's beside them where those were obtained. The program is the DFT code, a plane-wave PAW code, at 420 eV, with one mean-value k-point in each supercell. In every functional the cell is held at r²SCAN's lattice, and the host's sites and the distances between them are r²SCAN's. At each charge r²SCAN relaxed many starts in the small cell (sites, bonds made or broken, spins and random moves), and the best of those in the main cell. HSE06 then relaxed the best few at the charges that might be stable, with further starts where a carrier might settle on one atom. PBE0, whose gap is wider, relaxed HSE06's lowest states again. Charged cells have Kumagai and Oba's correction (Phys. Rev. B 89, 195205), by our own code, with the static permittivity. Band edges are the perfect crystal's in the same functional, a hybrid's from a coarse mesh plus r²SCAN's change to a fine one, and they aren't shifted to the measured gap. As a check of the size, r²SCAN's lowest structures were relaxed again in the large cell. There is no spin–orbit coupling, dispersion term or vibrational energy. Each run's spin is collinear and fixed. Open shells with no net spin were tried only on dangling bonds in a covalent crystal, or where some moments had turned over by themselves. Holes on separate anions were mostly tried only with parallel spins, so their net spin is undecided.", "known_error": "Against 60 measured levels of pairs, most of them in Si and none a deep one in an oxide, this method's HSE06 missed by 0.09 eV on average and by at most 0.42, so close levels or spins may be in the wrong order, and 14 of the 60 came out metastable or at or beyond a band's edge. Against 18 measured binding energies HSE06 missed by 0.21 eV on average and by at most 0.74, nearly always binding too strongly. Other functionals' values weren't checked against measurements. Levels in wide-gap oxides and nitrides are probably less sure, since they move with the share of exact exchange. The large cell moved about 95% of r²SCAN's levels and bindings by 0.09 eV or less, though it tends to move a layered host's further. Searching 61 defects again, with three times the random moves, found a lower state in HSE06 for 5 of them, by 0.2 to 0.5 eV, and at 7 of 183 stable charges.", "definitions": "Each charge has the lowest sites, shape and spin that were found for it, so a level may join states on unlike sites. Levels are thermodynamic. Stable charges, structures and unlabelled values are HSE06's. A level at or just beyond an edge is of a localised state, and may lie inside the real gap, above all where HSE06's is too narrow. Another functional's values are for the same charges, from its own valence band, and may lie outside its own gap. They're left out where no such state was obtained in it, or its lowest isn't counted. A state isn't counted if a carrier has over 30% of its weight spread on the far half of the atoms, so shallow, hydrogen-like levels are missing, and such a donor or acceptor shows as charged across the gap. Nor is one in which the host breaks down at an extreme charge, by joining its anions with more holes than the parts bring or by further atoms leaving their sites, though most that have a milder charge's shape do count, as do most pairs with v_O at +2. Such states weren't searched in full. A state's energy is its cell's less the perfect cell's, with its electrons exchanged at the valence band's top and no reservoir for its atoms. Its nearest atoms are in Å from its middle. An atom's moment is the spin in its share of the cell, which can be a neighbour's dangling bond's. A small v is a vacancy.", "notes_with_values_in_HSE06_unless_they_name_another_method": [], "band_gap_eV": {"HSE06": 6.57, "PBE0": 7.32, "r2SCAN": 5.55}, "stable_charges_in_HSE06": [1, 0, -1], "charge_transition_levels": [{"transition": "(+1/0)", "above_valence_band_eV": {"HSE06": 5.65, "PBE0": 6.05, "r2SCAN": 4.76, "r2SCAN_in_the_large_cell": 4.77}, "below_conduction_band_in_HSE06_eV": 0.91}, {"transition": "(0/-1)", "above_valence_band_eV": {"HSE06": 5.82, "PBE0": 6.21, "r2SCAN": 5.04, "r2SCAN_in_the_large_cell": 5.04}, "below_conduction_band_in_HSE06_eV": 0.75}], "states": [{"method": "HSE06", "charge": 1, "stable_for_fermi_levels_eV": [0.0, 5.65], "net_spin_μB": 0, "structure": "One Hf lies on a 6-fold site of Al, with 6 O at 2.00 to 2.14 Å.", "energy_eV": {"HSE06": -15187.281}, "of_which_Kumagai_Oba_correction_eV": 0.401, "nearest_atoms": ["Hf 0.00 0.00 0.00", "O -0.37 1.61 1.13", "O -0.37 -1.61 1.13", "O 1.99 0.00 0.29", "O -1.96 0.00 -0.73", "O 0.12 1.52 -1.49", "O 0.12 -1.53 -1.49"]}, {"method": "HSE06", "charge": 0, "stable_for_fermi_levels_eV": [5.65, 5.82], "net_spin_μB": 1, "structure": "One Hf lies on a 6-fold site of Al, with 6 O at 2.04 to 2.26 Å. Its largest moments, in μB, are 0.42 on Hf.", "energy_eV": {"HSE06": -15181.627}, "of_which_Kumagai_Oba_correction_eV": 0, "nearest_atoms": ["Hf 0.00 0.00 0.00", "O -0.30 1.78 0.95", "O -0.30 -1.78 0.96", "O 2.04 0.00 0.16", "O -1.90 0.00 -0.87", "O 0.18 1.57 -1.61", "O 0.19 -1.57 -1.61"]}, {"method": "HSE06", "charge": -1, "stable_for_fermi_levels_eV": [5.82, 6.57], "net_spin_μB": 0, "structure": "One Hf lies 0.36 Å from a 6-fold site of Al, with 6 O at 2.04 to 2.34 Å.", "energy_eV": {"HSE06": -15175.808}, "of_which_Kumagai_Oba_correction_eV": -0.028, "nearest_atoms": ["Hf 0.00 0.00 0.00", "O 0.32 1.84 -0.82", "O 0.33 -1.84 -0.82", "O -2.06 0.00 -0.07", "O 1.87 0.01 0.96", "O -0.22 -1.57 1.72", "O -0.22 1.57 1.72"]}, {"method": "HSE06", "charge": -2, "stable_for_fermi_levels_eV": null, "net_spin_μB": 1, "structure": "One Hf lies 0.42 Å from a 6-fold site of Al, with 6 O at 2.05 to 2.38 Å. Its largest moments, in μB, are 0.37 on Hf, 0.26 on Al and 0.10 on O.", "energy_eV": {"HSE06": -15168.872}, "of_which_Kumagai_Oba_correction_eV": 0.386}, {"method": "HSE06", "charge": -3, "stable_for_fermi_levels_eV": null, "net_spin_μB": 0, "structure": "One Hf lies 0.34 Å from a 6-fold site of Al, with 6 O at 2.09 to 2.41 Å and 2 Al at 2.61 to 2.71 Å. Of the host's other atoms, these have drawn together: Al–O from 3.21 to 1.95 Å and Al–Al from 3.49 to 2.74 Å. Of the host's other atoms, these have drawn apart: Al–O from 1.80 to 2.45 Å.", "energy_eV": {"HSE06": -15161.966}, "of_which_Kumagai_Oba_correction_eV": 0.983}], "search": {"charges_tried": [-3, -2, -1, 0, 1], "r2SCAN_relaxations_in_the_small_cell": 309, "r2SCAN_relaxations_in_the_main_cell": 22, "HSE06_relaxations": 8}, "host_crystal": {"lattice": "relaxed in r²SCAN", "primitive_cell_Å": ["0.0000 2.9092 0.0000", "-1.3529 0.0000 5.4543", "5.9033 -1.4546 -0.0127"], "atoms_Å": ["Al 0.6674 0.0000 1.6106", "Al 3.8830 1.4546 3.8310", "Al 3.7904 0.0000 0.9883", "Al 0.7599 1.4546 4.4533", "O 1.0732 0.0000 3.3170", "O 3.4771 1.4546 2.1246", "O 1.9574 0.0000 0.3608", "O 2.5929 1.4546 5.0808", "O 4.8216 0.0000 4.1177", "O -0.2713 1.4546 1.3239"], "static_permittivity_in_r2SCAN_xx_yy_zz": [8.1, 8.5, 8.4], "supercells": {"small": {"atoms": 100, "nearest_image_Å": 10.2}, "main": {"atoms": 190, "nearest_image_Å": 12.9, "matrix": [[4, -1, 0], [1, -1, -2], [3, 2, 1]], "k_point": [0.188, 0.353, 0.25]}, "large": {"atoms": 380, "nearest_image_Å": 16.2}}}, "run_times": ["search of many r²SCAN relaxations, four at a time, in the small cell, 5 runs (100 atoms): 603 to 1,831 s each on 16 vCPUs (AMD EPYC).", "r²SCAN relaxation, in the main cell, 23 runs: 33 to 222 s each on 8 vCPUs (AMD EPYC).", "HSE06 band edges, in the primitive cell (10 atoms): 11 s on 32 vCPUs (AMD EPYC).", "r²SCAN band edges, in the primitive cell, 2 runs (10 atoms): 6 to 38 s each on 32 vCPUs (AMD EPYC).", "HSE06 relaxation, in the main cell, 9 runs: 5 to 12 s each on one H100.", "r²SCAN relaxation, in the large cell, 6 runs: 4 to 9 s each on one H100.", "PBE0 relaxation, in the main cell, 6 runs: 5 to 8 s each on one H100.", "PBE0 band edges, in the primitive cell (10 atoms): 12 s on 32 vCPUs (AMD EPYC)."]}